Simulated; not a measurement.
{"formula": "KAsO3", "space_group": "P-1", "property": "spin–orbit splittings at the band edges", "method": {"name": "r²SCAN with spin–orbit coupling", "program": "dft", "known_error": "In our tests on 11 semiconductors with no atom heavier than tellurium, r²SCAN's split-off energies were typically 5% under the measured ones (in Carrier and Wei, arXiv:cond-mat/0403409), while its gaps are usually too narrow, and its spin splittings have had only one test against measurement (Sakano et al., arXiv:1205.3005)."}, "notes": ["The bands, and so the gap, were made self-consistent with spin–orbit coupling, with no atom moved.", "The crystal has an inversion, which with time reversal keeps every level twofold, so no band's spins are split.", "Coordinates of k are in the reciprocal axes of the conventional cell.", "The remaining notes are on the crystal's structure and ground state.", "The gap in r²SCAN is typically 20 to 30% too narrow, by our tests."], "structure": {"cell": {"a": 7.573, "b": 7.579, "c": 10.32, "alpha": 85.41, "beta": 68.82, "gamma": 73.01}, "sites": [["K", "2i", 0.09, 0.3974, 0.1609], ["K", "2i", 0.2453, 0.2618, 0.4985], ["K", "2i", 0.2704, 0.9496, 0.837], ["As", "2i", 0.1686, 0.8602, 0.206], ["As", "2i", 0.2697, 0.7632, 0.4765], ["As", "2i", 0.4749, 0.4795, 0.7984], ["O", "2i", -0.0012, 0.251, 0.7566], ["O", "2i", 0.1142, 0.6407, 0.5442], ["O", "2i", 0.1443, 0.0412, 0.1092], ["O", "2i", 0.1921, 0.9267, 0.3588], ["O", "2i", 0.2406, 0.5399, 0.8942], ["O", "2i", 0.3325, 0.8799, 0.5709], ["O", "2i", 0.4035, 0.365, 0.2374], ["O", "2i", 0.4099, 0.7136, 0.122], ["O", "2i", 0.5013, 0.3733, 0.6419]], "relaxed_in": "r²SCAN", "starting_structure": "a calculated one from the Materials Project"}, "values": {"r²SCAN_gap_without_the_coupling_eV": 4.17, "r²SCAN_gap_with_the_coupling_eV": 4.17, "valence_top_at": "near k = (0.12, −0.12, 0.29)", "conduction_bottom_at": "Γ", "valence_spin_splitting_meV": 0, "valence_spin_splitting_coefficient_α_eV_Å": 0, "conduction_spin_splitting_meV": 0, "conduction_spin_splitting_coefficient_α_eV_Å": 0}, "ground_state": {"method": "r²SCAN", "program": "dft", "energy_above_hull_meV_per_atom": 0, "magnetic_order": "none"}, "notes_on_the_results": {"notes": ["Without the coupling, neither edge is a threefold level that lies clear of the other bands, so no split-off energy is given."]}, "run_times": {"this_property": ["r²SCAN+SOC single point with band energies (30 atoms, 18 k-points, with a search for the band edges over many further k-points): 42 s on 16 vCPUs (Intel Xeon)."]}}